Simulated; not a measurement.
{"formula": "SrO2", "space_group": "C2/c", "property": "point defect", "of": {"defect": "interstitial H"}, "method": {"name": "r²SCAN supercell at one k-point, searched from several starting structures in PBEsol, corrected for its size, and set against HSE06's band edges", "program": "VASP 6.6.1, with our DFT code for the band edges and the permittivity, and pydefect 0.10.1 for the correction", "known_error": "This sort of defect wasn't checked systematically, but donors' levels deeper than 0.1 eV were 0.4 eV from measured ones on average, and anion vacancies' 0.6 eV, and localised holes were up to 0.8 eV too deep; formation energies were 0.5 eV off for Schottky and Frenkel pairs, nearly all in halides, and a like calculation of neutral oxygen vacancies was 0.8 eV off."}, "notes": ["Charges from +1 to −1 were calculated, in a supercell of 54 atoms whose images lie 9.8 Å apart. There, at one mean-value k-point, away from Γ, VASP relaxed eleven defect structures with PBEsol, and then, with r²SCAN, the best at each charge that the defect held. A relaxation stops, often at its first step in the second functional, once it is predicted to gain under 4 meV more in the first or 8 meV in the second, and that gain is counted. One that runs out of steps may have up to 50 meV left. The size correction (after Kumagai and Oba) uses a static permittivity of 8.0 to 10.1 by axis.", "The remaining notes are on the crystal's structure and ground state.", "The gap in r²SCAN is typically 20 to 30% too narrow, by our tests."], "caution": "Some of these results are doubtful; see the notes after them.", "structure": {"cell": {"a": 7.45, "b": 3.738, "c": 7.242, "beta": 119.56}, "sites": [["Sr", "4e", 0, 0.1773, 0.25], ["O", "8f", 0.171, 0.3242, 0.0245]], "relaxed_in": "r²SCAN", "starting_structure": "a calculated one from the Open Quantum Materials Database"}, "values": {"host_band_gap_eV": 5.18, "stable_charges": [1, 0, -1], "transition_levels": [{"charges": "+1/0", "above_valence_band_eV": null, "below_conduction_band_eV": null}, {"charges": "0/-1", "above_valence_band_eV": 1.7, "below_conduction_band_eV": 3.48, "kind": "hole localised at the defect"}], "formation_energy_with_fermi_level_at_valence_band_top_eV": {"+1": 0.65, "0": 1.16, "-1": 2.86}, "formation_energy_with_fermi_level_in_mid_gap_eV": 0.27, "growth_for_these_energies": {"chemical_potentials_from_elements_at_0_K_eV": {"H": -1.79}, "in_equilibrium_with": ["solid SrO from the Materials Project", "solid Sr(OH)₂ from the Materials Project"]}, "unpaired_electrons": {"+1": 0, "0": 1, "-1": 0}, "capture_of_a_carrier": {"charge_before": 0, "captures": "electron", "zero_phonon_line_eV": 3.48, "relaxation_energy_eV": 1.15, "mean_phonon_energy_meV": 43, "huang_rhys_factor": 26.7, "classical_barrier_to_nonradiative_capture_eV": 1.17, "emission_peak_if_radiative_eV": 2.32, "emission_width_at_300_K_eV": 0.64}}, "ground_state": {"method": "r²SCAN", "program": "our DFT code", "energy_above_hull_meV_per_atom": 0, "magnetic_order": "none"}, "notes_on_the_results": {"notes": ["Aligned by the mean electrostatic potential, HSE06's valence-band top lies 0.87 eV below r²SCAN's, and its conduction-band bottom 0.72 eV above r²SCAN's, whose gap is 3.59 eV with the supercell's settings. Unless it is said below, a deep level stays put while those edges move, so its depth changes by that edge's shift.", "The level (+1/0) isn't settled, since if the localised hole comes out too deep, it comes out too near the valence band. The crossing (+1/−1) doesn't depend on that, and lies 1.10 eV above the valence-band top. At the level (0/−1) the hole is localised on a single O (one with 4 Sr neighbours). Its energy is taken from the orbital that it empties, in the distorted cell with that orbital filled, since r²SCAN would spread it out, and moves with the valence-band top from r²SCAN to HSE06.", "At a charge of +1, it has 1 O at 1.06 Å. At a charge of −1, it has 1 O at 0.99 Å, and 3 O atoms have moved 0.8 to 0.9 Å off their sites. At a charge of 0 the defect has the localised hole. 76% of its orbital is on one O. The O's 4 bonds to Sr, of 2.34 to 2.42 Å, lengthen by between 0.09 and 0.15 Å. Farther out, three O at 2.70 to 4.21 Å move most, by 0.21 to 0.25 Å.", "By these energies the crystal can't form from O₂ at 1000 K and 1 bar (−1.10 eV for O), so the growth that needs the least of that gas is taken, whether or not it is the best. From H₂ gas at 1000 K and 1 bar, whatever else that would form, H⁺ costs −0.43 eV with the Fermi level at the valence-band top.", "At a charge of 0 the defect can capture an electron from the conduction-band bottom, which frees 3.48 eV. The atoms then move, by 3.3 amu^½ Å in mass-weighted distance, and give 1.15 eV to phonons, so the emission peaks at 2.32 eV. Of that relaxation, 0.42 eV is the correction for the cell's size, mostly for the ions' polarisation beyond it. The motion and its forces are only those within the cell. By the forces that set off that motion, the phonons' mean energy is 43 meV, and so the Huang–Rhys factor is 27. That makes the band 0.52 eV wide at half its height in the cold, and 0.64 eV at 300 K. The two states' parabolas cross 1.2 eV up, which is the classical barrier to capture without light. Any error in HSE06's gap passes into these energies. Stiff modes rule the phonons' mean energy, so the Huang–Rhys factor is a lower bound. The electron is taken from its band's edge, though by this method it first traps itself in this crystal, by 2.27 eV, which would lower the zero-phonon line by as much. In our tests in GaN, this method's emission peaks were 0.15 to 0.9 eV too low.", "H is bonded at −1 as it is at +1, so it isn't a hydride there, and the two electrons are on the host. By this method a hole also traps itself in the perfect crystal, by 1.18 eV, so no more than the rest of its depth binds it to the defect.", "These numbers aren't settled, and are only for information. Counted from the valence-band top, the runs put the level (+1/0) at 0.51 eV.", "Steam and hydrogen's other gaseous compounds are counted only as solids at 0 K, so in a crystal that hydrogen reduces easily the true formation energy is higher. With the Fermi level less than 2.32 eV below the conduction-band bottom its energy is below zero, so it would form until it had pushed the Fermi level back.", "Only the nearest neighbours are listed, so longer bonds may be left out. HSE06 often makes so wide a gap too narrow, by a few tenths of an eV or, in the widest, by over 2 eV, so levels may lie further from one edge or both than is given, and one just inside the true gap may be missed. The edges' error also passes into the formation energies of charged states, and of those with a shallow or localised carrier."]}, "run_times": {"this_property": ["Our DFT code, r²SCAN single point (6 atoms, 108 k-points): 5 s on 4 vCPUs (AMD EPYC).", "Our DFT code, HSE06 single point with band energies (6 atoms, 60 k-points, bands at 3 k-points): 16 s on 16 vCPUs (AMD EPYC).", "Our DFT code, r²SCAN single point with band energies (6 atoms, 240 k-points, bands at 4 k-points): 7 s on 4 vCPUs (AMD EPYC).", "Our DFT code, r²SCAN DFPT Γ-point phonons, permittivity and Born charges with their ground state (6 atoms, 108 k-points, further k-points of its own for the field's response): 12 s on 16 vCPUs (AMD EPYC).", "pydefect, finite-size charge corrections, 24 runs: 2 to 3 s each on 4 vCPUs (AMD EPYC), summing to 61 s.", "Its runs, timed or not, include those on the perfect crystal, and any on an element, but not those behind its hull of competing phases."]}}